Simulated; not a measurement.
{"formula": "MnPuF6·3H2O", "space_group": "Cc", "property": "relaxed structure and formation energy", "method": {"name": "r²SCAN+U (U = 1.7 eV on Mn and 1 eV on Pu)", "program": "dft", "known_error": "On 18 oxides and halides of Np and Pu in our tests, each left out of the fit of its elements' energies, it missed measured formation enthalpies by 0.04 eV per atom on average, but, partly against estimated enthalpies, it put some halides 0.05 to 0.27 too low."}, "notes": ["The values with spin–orbit coupling rest on a further run, with no atom moved and the spins started along c. All the others leave it out.", "The hull is built from a list of measured and predicted phases of these elements, in the same method. Most of those were relaxed by a learned potential and then loosely by DFT, which in a few left the potential's cell as it was.", "The energies of the metals with a U, and of O₂, F₂ and Cl₂, each have a shift that is fitted to measured formation enthalpies.", "In our tests on fluorides of Cr and Co, the method favoured the metal's higher valence by about 0.2 eV per metal atom, which bears on the energy above the hull.", "The density takes Pu's mass number as 244.", "The formation energy leaves out zero-point energy, which matters with so much hydrogen.", "A label such as O1 counts that element's sites, in the structure's order.", "Our list of phases has no other structure of this formula, so none was compared.", "The moments on plutonium are the spins alone, without the orbital moment, which opposes the spin and is usually as large or larger. The real moments on plutonium, and their order, may be quite different, or they may vanish.", "Plutonium has no stable isotope, so this crystal is radioactive.", "The formation energy isn't corrected for spin–orbit coupling.", "In our tests on five chlorides and bromides, the gap in r²SCAN with a U was up to 1.5 eV too narrow. We have tested no fluoride, whose gap may be several eV too narrow.", "r²SCAN+U can choose the wrong magnetic order, or give one to a crystal that really has none."], "caution": "Some of these results are doubtful; see the notes after them.", "structure": {"cell": {"a": 12.205, "b": 7.008, "c": 7.929, "beta": 92.05}, "sites": [["Mn", "4a", 0, 0.2422, 0], ["Pu", "4a", 0.2491, 0.4858, 0.7469], ["O", "4a", 0.0986, 0.0203, 0.4506], ["O", "4a", 0.2423, 0.1243, 0.7167], ["O", "4a", 0.4295, 0.0237, 0.0815], ["H", "4a", 0.0745, 0.128, 0.3818], ["H", "4a", 0.1438, 0.0749, 0.5436], ["H", "4a", 0.2042, 0.0613, 0.808], ["H", "4a", 0.3113, 0.0578, 0.6961], ["H", "4a", 0.3921, 0.1314, 0.0269], ["H", "4a", 0.4843, 0.0817, 0.1597], ["F", "4a", 0.0812, 0.3473, 0.7959], ["F", "4a", 0.1224, 0.2894, 0.1837], ["F", "4a", 0.1748, 0.3919, 0.4927], ["F", "4a", 0.3076, 0.3436, 0.0047], ["F", "4a", 0.3601, 0.2829, 0.3453], ["F", "4a", 0.4154, 0.3701, 0.7006]], "relaxed_in": "r²SCAN+U (U = 1.7 eV on Mn and 1 eV on Pu)", "before_relaxation": {"source": "a calculated one from the Open Quantum Materials Database", "left_out_as_compressed": true, "compared_with": "the relaxed cell, which is over 3% larger"}}, "values": {"formation_energy_eV_per_atom": -2.26, "energy_above_hull_meV_per_atom": 0, "band_gap_eV": 0.91, "gap_is_direct": true, "least_direct_gap_eV": 0.91, "density_g_per_cm3": 4.58, "volume_Å3_per_atom": 9.97, "magnetic_order": "ferromagnetic", "kind_of_order_is_decided_in_this_method": true, "net_moment_μB_per_formula_unit": 9.0, "band_gap_with_spin_orbit_eV": 0.97, "dimensions_of_bonding": 3, "is_polar": true, "nearest_neighbours_Å": {"O–H": 0.97, "H–F": 1.65, "Mn–F": 2.06, "Pu–F": 2.23}, "neighbours": {"Mn": "4 F (1 at 2.06, 1 at 2.07 and 2 at 2.08 Å) and 2 O at 2.24 and 2.26 Å [MnF₄O₂ octahedron, angles 83 to 105°]", "Pu": "8 F at 2.23 to 2.39 Å and 1 O at 2.55 Å", "O1 and O3": "2 H at 0.97 to 0.98 Å (105 to 106° apart) and 1 Mn at 2.24 to 2.26 Å", "O2": "2 H at 0.98 Å (110° apart) and 1 Pu at 2.55 Å", "H1": "1 O at 0.97 Å, facing 1 F at 2.04 Å (O–H···F 141°)", "H2, H3 and H4": "1 O at 0.98 Å, facing 1 O at 1.82 to 1.84 Å (O–H···O 158 to 167°)", "H5": "1 O at 0.98 Å, facing 1 F at 1.81 Å (O–H···F 159°)", "H6": "1 O at 0.98 Å, facing 1 F at 1.65 Å (O–H···F 173°)", "F1": "1 H at 1.65 Å (bonded to another atom), 1 Mn at 2.06 Å and 1 Pu at 2.31 Å", "F2": "1 H at 2.04 Å (bonded to another atom), 1 Mn at 2.08 Å and 1 Pu at 2.25 Å", "F3": "2 Pu at 2.28 and 2.34 Å (118° apart)", "F4": "1 H at 1.81 Å (bonded to another atom) and 2 Pu at 2.36 and 2.39 Å (Pu–F–Pu 113°)", "F5 and F6": "1 Mn at 2.07 to 2.08 Å and 1 Pu at 2.23 to 2.24 Å"}, "shortest_distances_of_other_pairs_Å": {"Pu–Pu": 3.97}, "lowest_mixture_of_other_formulas": [{"formula": "MnF2·4H2O", "space_group": "Pca2_1", "share_of_atoms": 0.662, "formation_energy_eV_per_atom": -1.468, "structure_is_by_analogy": true}, {"formula": "PuF4", "space_group": "C2/c", "share_of_atoms": 0.294, "formation_energy_eV_per_atom": -3.89, "structure_is_from": "the Materials Project"}, {"formula": "MnF2", "space_group": "P4_2/mnm", "share_of_atoms": 0.044, "formation_energy_eV_per_atom": -2.953, "structure_is_from": "the Materials Project"}], "energy_above_that_mixture_meV_per_atom": -15}, "notes_on_the_results": {"notes": ["DFT reaches this structure both by itself and after a learned potential has taken the relaxation's first steps. No distortion of lower symmetry was looked for, except any that an order of spins or orbitals brings, so the crystal may be unstable against one.", "The crystal's relaxation began in space group C2/c with 34 atoms in the primitive cell, and didn't keep that symmetry.", "Through its 2 O and 4 F, Mn shares corners with 4 Pu. Through its 1 O and 8 F, Pu shares edges with 2 Pu, and corners with 4 Mn.", "The formation energy is relative to Mn's fitted energy, Pu's fitted energy, O₂'s fitted energy, H₂ molecules and F₂'s fitted energy.", "Occupations of the d and f shells' natural orbitals, out of 1 for each spin, with U = 1.7 eV on Mn and 1 eV on Pu: Mn, majority 1.00 × 3, 0.99, 0.96 and minority 0.08, 0.07, 0.03, 0.02 × 2; Pu, majority 0.99 × 4, 0.13, 0.10, 0.09 and minority 0.07, 0.06 × 2, 0.05 × 2, 0.03, 0.02. These 5f orbitals are found without spin–orbit coupling, which would mix them, so the real states are combinations of them.", "The electrons with a U may settle in several states, and this is the lowest that a search found in this cell. The orbitals with a U have less symmetry than the starting structure, and the atoms were free to follow. An order of f orbitals can distort a crystal far more here than it really does.", "The band gap is direct, at Γ. Both edges of the gap belong to the majority spin. The conduction bands are as low at the zone-boundary point k = (0.5, 0.5, 0), to within 0.01 eV. Here k is in the reciprocal axes of the conventional cell."]}, "run_times": {"relaxation_and_ground_state": ["The learned potential PET-OMat, first guess at the structure, which DFT may not use (34 atoms): 16 s on 4 vCPUs (AMD EPYC).", "r²SCAN+U single point, 27 runs (spin-polarised): from 43 s (34 atoms, 36 k-points) to 8.3 min (68 atoms, 72 k-points) on 16 vCPUs, summing to 63 min.", "r²SCAN+U single point, 2 runs (34 atoms, 18 k-points, spin-polarised, light settings): 60 s to 2.7 min each on 4 vCPUs (Intel Xeon).", "r²SCAN+U search for the lowest filling of the orbitals, 5 runs (34 atoms, spin-polarised, light settings): from 90 s (9 k-points) to 10 min (15 k-points) on 4 vCPUs (Intel Xeon), summing to 29 min.", "r²SCAN+U relaxation, 5 runs (34 atoms, spin-polarised): from 1.9 min (36 k-points, 2 steps) to 50 min (60 k-points, 29 steps) on 16 vCPUs, summing to 79 min.", "r²SCAN+U single point with band energies, 3 runs (34 atoms, spin-polarised): from 73 s (36 k-points, bands at 16 k-points) to 6.2 min (144 k-points, bands at 114 k-points) on 16 vCPUs (Intel Xeon), summing to 11 min.", "r²SCAN+U+SOC single point with band energies (34 atoms, 36 k-points, bands at 16 k-points): 8.7 min on 16 vCPUs (Intel Xeon).", "Together these used 45 vCPU-hours."]}}